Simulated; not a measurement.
{"formula": "CaAl9ZrO15(BO3)", "space_group": "P6_3/m", "property": "spin–orbit splittings at the band edges", "method": {"name": "r²SCAN with spin–orbit coupling", "program": "dft", "known_error": "In our tests on 11 semiconductors with no atom heavier than tellurium, r²SCAN's split-off energies were typically 5% under the measured ones (in Carrier and Wei, arXiv:cond-mat/0403409), while its gaps are usually too narrow, and its spin splittings have had only one test against measurement (Sakano et al., arXiv:1205.3005)."}, "notes": ["The bands, and so the gap, were made self-consistent with spin–orbit coupling, with no atom moved.", "The crystal has an inversion, which with time reversal keeps every level twofold, so no band's spins are split.", "But for a few atoms, the crystal's cell is nearly 3 copies of a smaller one. The smaller cell's bands and phonon branches are folded into this one's zone, so a gap may be direct, or a state or mode lie at Γ, only by that folding.", "The remaining notes are on the crystal's structure and ground state.", "The gap in r²SCAN is typically 20 to 30% too narrow, by our tests."], "structure": {"cell": {"a": 8.723, "c": 8.463}, "sites": [["Ca", "2b", 0, 0, 0], ["Al", "6h", 0.005, 0.3371, 0.25], ["Al", "12i", 0.0182, 0.3614, 0.5782], ["Zr", "2c", "1/3", "2/3", 0.25], ["B", "2d", "2/3", "1/3", 0.25], ["O", "6h", 0.1098, 0.781, 0.25], ["O", "6h", 0.5525, 0.3987, 0.25], ["O", "12i", 0.1071, 0.8071, 0.5821], ["O", "12i", 0.118, 0.5229, 0.0927]], "relaxed_in": "r²SCAN", "starting_structure": "a calculated one from the Materials Project"}, "values": {"r²SCAN_gap_without_the_coupling_eV": 5.46, "r²SCAN_gap_with_the_coupling_eV": 5.46, "valence_top_at": "M", "conduction_bottom_at": "Γ", "valence_spin_splitting_meV": 0, "valence_spin_splitting_coefficient_α_eV_Å": 0, "conduction_spin_splitting_meV": 0, "conduction_spin_splitting_coefficient_α_eV_Å": 0}, "ground_state": {"method": "r²SCAN", "program": "dft", "energy_above_hull_meV_per_atom": 0, "magnetic_order": "none"}, "notes_on_the_results": {"notes": ["Without the coupling, neither edge is a threefold level that lies clear of the other bands, so no split-off energy is given.", "The remaining notes are on the crystal's structure and ground state.", "The crystal's relaxation began in space group P6_3 with 60 atoms in the primitive cell, and ended within 0.03 Å of the higher symmetry of space group P6_3/m."]}, "run_times": {"this_property": ["r²SCAN+SOC single point with band energies (60 atoms, 3×3×3 k-mesh, with a search for the band edges over many further k-points): 48 s on 16 vCPUs (AMD EPYC)."]}}